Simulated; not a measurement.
{"material": "amorphous Sn₄₅In₃₂Ga₂₃ oxide", "nominal_atomic_percent": {"Ga": 8.44, "In": 11.74, "O": 63.3, "Sn": 16.51}, "how_its_cells_were_made": "The learned potential PET-MAD-S 1.6 cooled 6 melts of about 99 atoms (starting temperature 3600 to 4300 K) at 79 to 240 K/ps, with its pressure corrected to DFT's, to 45% of their starting temperature, and then to 300 K in a few ps. VASP, in r²SCAN+rVV10 without spin, then relaxed each glass's atoms and volume at 0 K. Springs kept the hot anions from pairing. So fast a quench leaves more disorder than a real glass has, and the composition may really crystallise or unmix.", "cell": "Number 2 of 6. One cell's values scatter about the glass's.", "atoms_in_the_cell": {"Ga": 9, "In": 11, "O": 62, "Sn": 16}, "structure": {"method": "A learned potential's quench, last relaxed in r²SCAN+rVV10 by our DFT code.", "cubic_cell_side_angstrom": 10.707, "positions_angstrom": {"Ga": [[7.36, 6.82, 1.58], [4.25, 3.64, 9.21], [0.88, 2.76, 0.63], [9.27, 0.37, 6.76], [4.15, 6.13, 7.28], [9.29, 9.0, 1.2], [6.51, 9.05, 6.54], [3.38, 0.38, 0.24], [1.17, 3.35, 3.91]], "In": [[4.24, 0.64, 7.9], [0.04, 5.99, 2.63], [2.23, 8.11, 1.02], [7.69, 10.0, 9.54], [8.61, 3.85, 5.32], [6.44, 1.09, 5.02], [0.49, 5.71, 6.0], [3.38, 4.57, 2.05], [8.38, 1.02, 2.34], [8.19, 4.1, 10.6], [9.46, 8.78, 4.7]], "O": [[5.08, 5.46, 2.87], [8.47, 5.85, 9.5], [10.34, 4.4, 4.13], [2.23, 9.78, 10.46], [4.96, 2.8, 7.52], [9.18, 7.26, 1.85], [3.72, 7.86, 7.74], [0.81, 1.74, 9.59], [5.49, 2.89, 4.66], [6.16, 7.87, 0.49], [7.53, 5.01, 1.58], [8.72, 2.86, 9.03], [10.59, 10.17, 0.61], [6.74, 8.56, 8.34], [2.09, 10.61, 7.8], [3.11, 4.2, 10.7], [2.18, 6.62, 2.7], [7.93, 1.81, 6.45], [3.2, 4.82, 8.21], [8.05, 9.88, 5.82], [10.69, 1.72, 6.8], [10.27, 1.9, 1.72], [0.69, 6.78, 0.14], [7.89, 2.52, 3.76], [5.09, 3.11, 1.66], [4.63, 9.92, 9.47], [7.66, 10.05, 1.0], [7.25, 4.48, 6.98], [5.58, 6.21, 8.54], [6.79, 7.81, 3.06], [9.91, 4.36, 6.93], [1.14, 4.15, 1.97], [3.02, 3.34, 3.65], [0.64, 8.65, 8.52], [7.31, 5.16, 4.27], [1.77, 3.99, 5.76], [3.21, 1.62, 6.17], [4.57, 8.0, 4.82], [1.98, 7.18, 5.71], [1.4, 9.18, 2.77], [2.54, 9.71, 5.36], [2.14, 1.38, 1.3], [0.93, 1.45, 4.06], [5.49, 10.55, 6.42], [3.98, 1.8, 9.79], [0.38, 4.14, 9.99], [9.02, 8.46, 10.11], [4.54, 5.34, 5.71], [3.41, 6.98, 10.37], [6.58, 1.06, 9.15], [10.27, 6.98, 4.47], [10.66, 10.01, 5.95], [6.75, 7.29, 6.06], [9.58, 10.06, 2.98], [0.9, 6.13, 8.17], [6.09, 3.65, 9.74], [7.6, 2.33, 0.95], [9.21, 7.19, 7.29], [9.4, 0.05, 8.57], [5.0, 0.32, 1.15], [6.65, 0.02, 3.31], [3.93, 8.8, 2.25]], "Sn": [[6.42, 3.82, 2.98], [5.8, 6.52, 4.43], [1.49, 0.7, 5.85], [3.76, 3.45, 5.54], [10.09, 7.12, 9.12], [2.01, 8.66, 7.06], [0.71, 0.32, 2.33], [2.81, 8.21, 3.97], [4.97, 7.97, 9.49], [10.57, 3.07, 8.3], [7.47, 6.33, 7.74], [5.82, 1.9, 0.22], [1.98, 5.57, 9.76], [6.96, 2.76, 7.99], [5.85, 9.38, 2.05], [0.58, 10.46, 9.42]]}}, "density": {"method": "The volume that VASP's r²SCAN+rVV10 gave after the learned potential's quench.", "known_error": "It was 4% from the measured density (root mean square) in 45 oxide glasses and dense films.", "g_per_cm3": 6.47}, "thermal_conductivity": {"method": "Calculated by the harmonic theory of Allen and Feldman, in r²SCAN+rVV10 without spin, by our plane-wave PAW DFT code. That relaxed the cell's atoms again at its volume, to 0.003 eV/Å, and found its force constants by perturbation theory, at 500 eV and Γ. They were interpolated to 4×4×4 wavevectors, with the long-ranged forces of the Born charges. A mode's diffusivity sums its couplings to the others by the heat flux, and we gave that sum's delta function a Gaussian's standard deviation of 1.1 meV, which is four spacings of the lower half of the modes. The modes have Bose–Einstein statistics, and the structure is frozen at every temperature. Anharmonicity, the long free paths of sound waves, any electrons' heat and a film's interfaces are left out.", "known_error": "It usually reads low, and it failed its check on films. For about 55 bulk oxide glasses at room temperature, it gave a median 0.8 of the measured value, and 0.65 to 1.1 for eight in ten. About a quarter of those were measured as diffusivities, which we multiplied by our own heat capacities. For 19 oxide and nitride films the median was 0.8 too, but that range was 0.5 to 1.6, and it predicted the changes between one laboratory's films no better than assuming none. In–Zn and In–Ga–Zn oxides read 0.45 to 0.75, and no oxide of Hf or Zr could be checked. Other temperatures are nearly unchecked, and the cold values can be much lower still, as Si₃N₄'s was at 100 K.", "at_300_k_w_per_m_k": 0.839, "along_x_y_and_z_at_300_k_w_per_m_k": [0.808, 0.876, 0.834], "by_temperature_w_per_m_k": {"100 K": 0.45, "150 K": 0.604, "200 K": 0.711, "250 K": 0.786, "300 K": 0.839, "400 K": 0.905, "500 K": 0.941, "600 K": 0.962}}, "dielectric_response": {"method": "Perturbation theory in r²SCAN+rVV10 by our DFT code, on a shifted 2×2×2 mesh, with the ions' part from the harmonic modes at Γ. One soft mode can dominate that part in a cell.", "known_error": "These weren't themselves checked against measurements. In 356 oxide cells both constants were a median 2% above those of a method in VASP, whose static constant erred by about 25% against measured oxides. That one was 1.6 to 1.8 times too high for five of nine films with much La or Zr, and only 0.4 to 0.6 of the four highest measured constants, those of Nb₂O₅, SrTa₂O₆, LaLuO₃ and a bismuth borate.", "electronic_dielectric_constant": 4.21, "static_dielectric_constant": 16.1, "mean_born_charges_e": {"Ga": 3.03, "In": 3.37, "O": -2.09, "Sn": 4.08}}, "notes_on_the_results": {"remarks": ["1 of the 6 melts showed Bragg peaks at first, and ended amorphous only when cooled again, faster."]}, "run_times": ["r²SCAN+rVV10 relaxation, perturbation theory with a field and Allen–Feldman sums in our DFT code (98 atoms): 658 s on 16 vCPUs (AMD EPYC)."]}